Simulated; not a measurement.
{"formula": "Sc4Bi2PSe", "space_group": "P2/m", "property": "orbital make-up of the electronic states", "method": {"name": "r²SCAN, with Löwdin's projections of the states", "program": "our DFT code", "known_error": "In our tests on 61 crystals, our DFT code and VASP agreed within 0.05 eV on a centre and 1 point on a share nine times in ten, but another choice of orbitals often changes a share by 10 to 60% of itself, and typically moves a centre by 0.1 eV, or by 0.3 for an early metal's d and 0.7 for a metal's p."}, "notes": ["Our DFT code projects the states on free atoms' orbitals, made orthogonal by Löwdin's method, and our own script averages over energy, so counts and shares are approximate.", "A shell's centre is the mean energy of the middle 80% of its filled states, over all its element's atoms, and its marks are the means around their 10% and 90% points. Its count includes its share of the bonds, so a formally empty shell has one too.", "Energies are from the Fermi level, and states are counted down to −17 eV. A shell may have gaps between its marks, so its centre is a mean and needn't be a level. Weight in a distant band can pull a mark far out, and the centre too.", "Densities of states are of both spins, and are converged to about 5%, except beside narrow peaks and in dips. Those at the Fermi level are averaged over about 0.1 eV, so beside a steep edge they take in its tail.", "The rest of the states lies in shells that aren't named, such as most elements' outer s, or in no orbital, as between the atoms. Most metals' empty p shells aren't projected on, so their neighbours' counts and shares take in part of that weight.", "The d shell of Sc is wide enough to take in part of the neighbours' states, so its weight in the filled states and at the Fermi level can be too high.", "These states are calculated without spin–orbit coupling, which would split Bi 6p and Se 4p."], "values": {"filled_shells": {"Sc 3d": {"electrons_per_atom": 1.8, "centre_eV": -2.66, "lower_mark_eV": null, "upper_mark_eV": -0.4}, "Bi 6s": {"electrons_per_atom": 1.7, "centre_eV": -11.18, "lower_mark_eV": -11.9, "upper_mark_eV": -10.0}, "Bi 6p": {"electrons_per_atom": 3.9, "centre_eV": -2.61, "lower_mark_eV": -4.6, "upper_mark_eV": -1.1}, "P 3p": {"electrons_per_atom": 4.2, "centre_eV": -3.47, "lower_mark_eV": -4.8, "upper_mark_eV": -2.3}, "Se 4p": {"electrons_per_atom": 4.8, "centre_eV": -4.96, "lower_mark_eV": -5.8, "upper_mark_eV": -3.3}}, "states_at_the_fermi_level_per_eV_per_atom": 0.39, "mean_states_per_eV_per_atom_in_ranges_from_the_fermi_level": {"−1.5 to 0 eV": 0.32, "−0.3 to 0 eV": 0.31, "0 to 0.3 eV": 0.49, "0 to 1.5 eV": 0.77}, "shares_at_the_fermi_level_percent": {"Sc 3d": 80, "Bi 6p": 10, "P 3p": 2, "Se 4p": 1, "the rest": 7}, "states_at_the_fermi_level_per_eV_per_atom_of_its_element": {"Sc 3d": 0.62, "Bi 6s": 0.003, "Bi 6p": 0.15, "P 3p": 0.057, "Se 4p": 0.045}}, "structure": {"cell": {"a": 6.914, "b": 3.985, "c": 7.079, "beta": 108.92}, "sites": [["Sc", "2m", 0.2299, 0, 0.7178], ["Sc", "2n", 0.2474, 0.5, 0.2766], ["Bi", "1a", 0, 0, 0], ["Bi", "1e", 0.5, 0.5, 0], ["P", "1f", 0, 0.5, 0.5], ["Se", "1g", 0.5, 0, 0.5]], "relaxed_in": "r²SCAN", "starting_structure": "a calculated one from the Alexandria database"}, "ground_state": {"method": "r²SCAN", "program": "our DFT code", "energy_above_hull_meV_per_atom": 80, "magnetic_order": "none"}, "notes_on_the_results": {"notes": ["Part of Sc 3d lies far down, among the s bands, which pull its lower mark down to −7.4 eV, so that isn't given as a value.", "Within 1.5 eV of the Fermi level the density of states, per eV and atom and averaged over about 0.1 eV, is highest (1.85) at the upper end of that range. Within 1.5 eV of the Fermi level it is lowest (0.19) at −0.40 eV."]}, "run_times": {"this_property": ["Our DFT code, r²SCAN single point with density of states (8 atoms, 324 k-points, 1,700-point k-mesh for the density of states): 27 s on 16 vCPUs (AMD EPYC)."]}}